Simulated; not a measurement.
{"formula": "Eu(H2SO4)2(HSO4)2", "space_group": "P-1", "property": "refractive index and optical absorption", "method": {"name": "r²SCAN+rVV10 by independent particles, moved to HSE06's gap, without excitons, local fields, phonons or spin–orbit coupling", "program": "dft", "known_error": "We have no test on magnets, and in our tests on 54 other crystals with direct gaps over 1.2 eV, it missed the refractive index measured below the gap by 3% on average."}, "notes": ["The onsets share the error of HSE06's gap. In our tests on three rock-salt chalcogenides of divalent europium, HSE06's gap was 1 to 1.5 eV narrower than the measured one, and we have no test on its other compounds.", "The remaining notes are on the crystal's structure and ground state.", "r²SCAN can make the volume of a compound of divalent Eu 5% too small.", "Going by its formulas, the lowest mixture of competing phases holds more trivalent Eu than the crystal does. r²SCAN binds that ion too weakly, and so puts the crystal too low against that mixture, by up to about 20 meV per atom.", "r²SCAN puts europium's filled 4f states too high, so the real gap may be much wider than r²SCAN's.", "r²SCAN+rVV10 can choose the wrong magnetic order, or give one to a crystal that really has none."], "caution": "The crystal's structure or ground state is in some doubt; see the notes after the results.", "structure": {"cell": {"a": 4.771, "b": 8.18, "c": 8.553, "alpha": 89.73, "beta": 72.94, "gamma": 77.9}, "sites": [["Eu", "1a", 0, 0, 0], ["H", "2i", 0.2653, 0.0396, 0.4132], ["H", "2i", 0.3114, 0.4661, 0.6444], ["H", "2i", 0.3197, 0.5382, 0.1974], ["S", "2i", 0.0797, 0.3406, 0.2616], ["S", "2i", 0.5166, 0.8232, 0.2624], ["O", "2i", 0.0555, 0.7442, 0.8344], ["O", "2i", 0.1638, 0.5479, 0.6001], ["O", "2i", 0.2341, 0.4605, 0.1431], ["O", "2i", 0.2849, 0.2392, 0.3355], ["O", "2i", 0.1839, 0.1598, 0.7421], ["O", "2i", 0.2872, 0.9169, 0.422], ["O", "2i", 0.4357, 0.8957, 0.121], ["O", "2i", 0.4803, 0.6494, 0.2809]], "relaxed_in": "r²SCAN+rVV10", "starting_structure": "a guess, made by putting other elements into another crystal's structure, and relaxing or resizing it with learned potentials"}, "values": {"refractive_index_at_long_wavelengths": 1.54, "electronic_permittivity": 2.38, "refractive_index_at_589_nm": 1.55, "refractive_index_at_589_nm_by_polarisation": {"at 53° from c": 1.52, "at 22° from b": 1.56, "at 39° from c": 1.57}, "birefringence_at_long_wavelengths": 0.052, "birefringence_at_589_nm": 0.053, "abbe_number": 73, "onset_of_direct_absorption_at_1_per_μm_eV": 4.74, "onset_above_band_gap_eV": 1.03, "onset_of_direct_absorption_at_10_per_μm_eV": 10.77, "direct_absorption_at_589_nm_per_μm": 0, "efficiency_of_an_ideal_solar_cell_0.5_μm_thick_by_direct_absorption_percent": 0.0}, "ground_state": {"method": "r²SCAN+rVV10", "program": "dft", "energy_above_hull_meV_per_atom": 35, "magnetic_order": "ferromagnetic", "kind_of_order_is_decided_in_this_method": false}, "notes_on_the_results": {"notes": ["Every transition is moved up by 2.44 eV, which makes the least direct gap 3.75 eV, as in HSE06. The band gap in HSE06 is 3.72 eV, and without phonons nothing is absorbed between the two.", "The transition across r²SCAN+rVV10's least direct gap, at Γ, is forbidden or nearly so: its Kane energy 2|p|²/m is under 0.01 eV. No transition at that point up to 3.0 eV higher has a mean Kane energy of 1 eV.", "Direct absorption that is under 1 per μm, but can still matter in a thick piece, begins at the least direct gap of 3.75 eV.", "Some polarisation reaches 1 per μm at 4.64 eV, and at 4.90 eV all of them do, a spread of 0.26 eV. The first polarisation lies at 45° from a and the last at 33° from b, 82° apart.", "Up to 11 eV, the mean ε₂, smoothed by 0.1 eV, has a peak of 0.38 at 5.1 eV.", "The shift exceeds the gap that it corrects, so the strength of the absorption near the edge is uncertain. Where that absorption is strong, the index is uncertain too, even at long wavelengths. In a magnet one shift for all transitions is crude, and those within an ion's own shell, which colour many such crystals, are missing. Local fields would lower the index and the absorption most for light polarised perpendicular to its chains. r²SCAN+rVV10 misplaces the f levels of Eu, so the transitions from or to them are unreliable.", "The remaining notes are on the crystal's structure and ground state.", "The crystal's relaxation moved far from the starting structure.", "The magnetic order is undecided, since the lowest states are too close to rank with confidence.", "The gap depends on the order: in r²SCAN+rVV10 and on the same k-points, another state, with opposed spins and no net moment, has a gap that is 0.05 eV wider."]}, "run_times": {"this_property": ["HSE06 single point with band energies (27 atoms, 32 k-points, bands at 4 k-points, spin-polarised): 68 s on 16 vCPUs (Intel Xeon).", "r²SCAN+rVV10 single point with independent-particle optics (27 atoms, 144 k-points, 159 bands, k·p interpolation between the k-points, spin-polarised): 47 s on 16 vCPUs (AMD EPYC).", "r²SCAN+rVV10 single point with independent-particle optics (27 atoms, 144 k-points, 1 k-point for the optics, 46 empty bands, spin-polarised): 38 s on 16 vCPUs (AMD EPYC).", "Together these used 41 vCPU-minutes."]}}